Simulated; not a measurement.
{"guest": "As", "face": "Ir(111)", "about": "As in place of Ir, from the face inwards. That bears on whether it gathers at the face of a growing film of Ir, or is buried in it. The face was cut from the crystal with a = 3.86 Å.", "method": "Plane-wave PAW DFT in VASP 6.6.1, with its usual datasets at 450 eV. rev-vdW-DF2 made the structures, from the proposals of the learned potential PET-MAD. RPBE, BEEF-vdW and r²SCAN+rVV10 are single points on those, with all lengths scaled to each one's own lattice. The face is an ideal one, in a small cell with no other defect, and energies are electronic unless they say otherwise. The slab is Ir54, 11.1 Å thick with its lowest 18 atoms held, in a cell of 0.58 nm² by 24.6 Å. Its k-mesh is 3×3 for structures and 4×4 shifted for energies, which are extrapolated from a Gaussian smearing of 0.2 eV, and have a dipole correction. The slab's runs have no spin, and each state was tested for a magnet from one start in rev-vdW-DF2. Against rev-vdW-DF2's, lengths are +0.7% in RPBE, +0.6% in BEEF-vdW, -0.4% in r²SCAN+rVV10. The guest is counted from AsH3 less 3/2 H2, in the gas, and the atom that it replaces from solid Ir.", "search": "One Ir atom was replaced in each of 3 of its planes. At each site, PET-MAD relaxed 32 starts up to 1.5 Å off the site, and DFT the lowest one or two that stayed within 2.4 Å of it and left the other atoms on theirs. Any structure in which whole planes of the film had slid was set aside, even if lower, since these values are for the unfaulted film. The guest may be lower between the atoms, on top of the face, or where a neighbour has filled the site, none of which is sought here, and nor is any barrier.", "known_errors": ["Our check against measurements, mostly quoted ones, had only lone atoms in pure metals, with no halogen and only two on a lattice site. It added the interstitials' zero-point energies. For the deepest H's energy against the enthalpy of solution in the bulk, in 14 cases (H), rev-vdW-DF2 was off by a mean 0.11 eV (24% of their mean size), and by 21% in the changes between them, which met our mark. The first figure is 42% in RPBE, 52% in BEEF-vdW and 23% in r²SCAN+rVV10. For the face's state against the deepest, beside the enthalpy of segregation, in 15 cases (C, S, Si and H), rev-vdW-DF2 was off by a mean 0.29 eV (23% of their mean size), and by 56% in the changes between them, which missed our mark. The first figure is 25% in RPBE, 25% in BEEF-vdW and 30% in r²SCAN+rVV10. Those on a lattice site were off by 0.70 eV (50%) and 0.75 eV (79%), against measurements that we had marked beforehand as weak.", "In random samples, the differences between a case's states and tops moved by a mean 0.01 eV (1% of their mean size) and at most 0.10 eV, in 174 cases, with two more k-points each way in rev-vdW-DF2. Lone atoms' formation energies then moved by a mean 0.01 eV (1% of their mean size) and at most 0.14 eV, in 171 cases. The Bader charges' grid wasn't tested.", "Our DFT code, a second code with its own datasets, differed on the energies between states and tops by a mean 0.02 eV (1% of their mean size) and at most 0.14 eV, in 122 cases, and in r²SCAN+rVV10 by a mean 0.02 eV (1% of their mean size) and at most 0.15 eV, in 122 cases. It didn't repeat the formation energies.", "On lattice sites, a larger slab moved those differences in rev-vdW-DF2 by a mean 0.11 eV (13% of their mean size) and at most 0.53 eV, in 18 cases, and the formation energies by a mean 0.09 eV (5% of their mean size) and at most 0.59 eV, in 20 cases.", "Between the atoms, a larger slab moved those differences in rev-vdW-DF2 by a mean 0.08 eV (4% of their mean size) and at most 0.37 eV, in 9 cases, and the formation energies by a mean 0.05 eV (4% of their mean size) and at most 0.20 eV, in 9 cases.", "With three times the starts, on the same potential, 1 of 119 states and 1 of 15 tops were new or over 0.05 eV lower."], "sites": [{"site_under_the_outermost_atoms_Å": 0.0, "the_guest_lies": "beside or over the vacancy, rather than in it", "formation_energy_eV": {"rev-vdW-DF2": -1.08, "RPBE": -0.56, "BEEF-vdW": -0.95, "r²SCAN+rVV10": -0.89, "range": "0.52 eV, 60% of their mean size", "signs": "agree"}, "energy_over_that_at_4.4_Å_eV": {"rev-vdW-DF2": -1.83, "RPBE": -1.75, "BEEF-vdW": -1.73, "r²SCAN+rVV10": -1.91, "range": "0.18 eV, 10% of their mean size", "signs": "agree"}, "in_rev-vdW-DF2": {"move_off_the_site_Å": 1.02, "height_over_the_clean_face's_outermost_atoms_Å": 0.89, "nearest_neighbours_Å": {"Ir": [2.5, 2.54, 2.88, 3.02]}, "bader_charge_e": 0.26, "largest_move_of_a_film_atom_Å": 0.07, "it_and_its_neighbours_Å": "As 0.00 0.00 0.89; Ir -0.96 2.13 0.01; Ir -2.35 -0.34 0.01; Ir 1.79 2.07 0.00; Ir -0.97 -2.71 -0.01"}}, {"site_under_the_outermost_atoms_Å": 2.2, "the_guest_lies": "in the site", "formation_energy_eV": {"rev-vdW-DF2": 0.42, "RPBE": 0.85, "BEEF-vdW": 0.45, "r²SCAN+rVV10": 0.68, "range": "0.43 eV, 72% of their mean size", "signs": "agree"}, "energy_over_that_at_4.4_Å_eV": {"rev-vdW-DF2": -0.32, "RPBE": -0.34, "BEEF-vdW": -0.33, "r²SCAN+rVV10": -0.33, "range": "0.02 eV, 6% of their mean size", "signs": "agree"}, "in_rev-vdW-DF2": {"move_off_the_site_Å": 0.2, "height_over_the_clean_face's_outermost_atoms_Å": -1.98, "nearest_neighbours_Å": {"Ir": [2.61, 2.61, 2.61, 2.74, 2.74, 2.74, 2.74, 2.74, 2.74, 2.91, 2.91, 2.91]}, "bader_charge_e": 0.48, "largest_move_of_a_film_atom_Å": 0.08, "it_and_its_neighbours_Å": "As 0.00 0.00 -1.98; Ir 1.41 -0.82 0.05; Ir -1.42 -0.82 0.05; Ir 0.00 1.64 0.05; Ir 1.36 -2.37 -2.19; Ir 2.73 0.00 -2.19; Ir -1.37 2.36 -2.19; Ir -2.73 0.00 -2.19; Ir -1.36 -2.37 -2.19; Ir 1.37 2.36 -2.19; Ir -1.37 0.79 -4.42; Ir 1.37 0.79 -4.42; Ir 0.00 -1.59 -4.42"}}, {"site_under_the_outermost_atoms_Å": 4.4, "the_guest_lies": "in the site", "formation_energy_eV": {"rev-vdW-DF2": 0.75, "RPBE": 1.19, "BEEF-vdW": 0.78, "r²SCAN+rVV10": 1.01, "range": "0.44 eV, 47% of their mean size", "signs": "agree"}, "in_rev-vdW-DF2": {"move_off_the_site_Å": 0.0, "height_over_the_clean_face's_outermost_atoms_Å": -4.4, "nearest_neighbours_Å": {"Ir": [2.74, 2.74, 2.74, 2.74, 2.74, 2.74, 2.75, 2.76, 2.76, 2.76, 2.76, 2.76]}, "bader_charge_e": 0.38, "largest_move_of_a_film_atom_Å": 0.05, "it_and_its_neighbours_Å": "As 0.00 0.00 -4.40; Ir 2.74 0.00 -4.39; Ir -1.37 2.37 -4.39; Ir -1.37 -2.37 -4.39; Ir 1.37 2.38 -4.39; Ir -2.74 0.00 -4.39; Ir 1.37 -2.37 -4.39; Ir 0.00 1.58 -2.14; Ir -1.37 -0.79 -2.14; Ir 1.37 -0.79 -2.14; Ir 0.00 -1.59 -6.65; Ir 1.38 0.79 -6.65; Ir -1.38 0.79 -6.65"}}], "run_times": ["rev-vdW-DF2 single points on a crystal at several volumes in VASP (1 atoms): 359 s on 16 vCPUs (AMD EPYC).", "RPBE single points on a crystal at several volumes in VASP (1 atoms): 35 s on 16 vCPUs (AMD EPYC).", "BEEF-vdW single points on a crystal at several volumes in VASP (1 atoms): 226 s on 16 vCPUs (Intel Xeon).", "r²SCAN+rVV10 single points on a crystal at several volumes in VASP (1 atoms): 80 s on 16 vCPUs (AMD EPYC).", "a search with the learned potential PET-MAD, 4 runs (54 atoms): 34 to 68 s each on 16 vCPUs (AMD EPYC, Intel Xeon).", "rev-vdW-DF2 relaxation of a slab in VASP, with the learned potential PET-MAD choosing the steps, 5 runs (54 atoms): 878 to 1,521 s each on 16 vCPUs (AMD EPYC, Intel Xeon).", "rev-vdW-DF2 single point on a slab in VASP, with Bader's charges by critic2, 4 runs (54 atoms): 355 to 485 s each on 16 vCPUs (AMD EPYC, Intel Xeon).", "RPBE, BEEF-vdW and r²SCAN+rVV10 single points on a slab in VASP, 4 runs (54 atoms): 1,886 to 3,610 s each on 16 vCPUs (AMD EPYC, Intel Xeon).", "rev-vdW-DF2 test for spin in VASP, 4 runs (54 atoms): 1,408 to 1,841 s each on 16 vCPUs (AMD EPYC).", "rev-vdW-DF2 relaxation of a molecule, and its single points in four functionals, in VASP, 2 runs (2 to 4 atoms): 132 to 254 s each on 16 vCPUs (AMD EPYC)."]}